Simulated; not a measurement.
{"material": "amorphous SiO₂/largely crystalline HfO₂ with an oxide layer of 75% Lu and 25% Sn", "family": "dipole layers between amorphous silica and largely crystalline hafnia", "design": {"dopant": "Sn", "codopant": "Lu", "share": 75}, "added_cations_1e14_per_cm2": {"Lu": 5.44, "Sn": 1.81}, "method": "Learned potentials made this structure. NEP89 quenched the two films, and PET-MAD relaxed them, and then, with every mass set to 25 u, melted the middle of the stack at 5000 K, held it at 3200 K for 4.5 ps, cooled it to 1400 K in 9 ps and then to 100 K, and relaxed it. r²SCAN at 500 eV (PAW, Γ point, dipole correction) then relaxed it for up to 12 steps, towards 0.12 eV/Å. Atoms tagged 0 stayed where the potentials put them, and those tagged 2 moved as one body. The undoped stacks' and crystalline oxides' values were calculated beforehand in the DFT code, with the same PAW files. A threshold shift is the vacuum step of a blank, which is the same stack with a layer of HfO₂, less this stack's.", "check_against_measurements": "This method missed its check: for six elements, differences between mean shifts were 0.32 V off, where 0.25 was allowed and predicting no change gives 0.44. That supports a large change's direction, and not its size. The other quantities are unchecked. No measured shift was compared for Lu. No measured shift was compared for Sn.", "limits": "There is no silicon channel, gate metal or fixed charge, and the layer was put at the interface by hand. The potentials have no explicit long-range electrostatics. PET-MAD's energies favour large dipoles more than r²SCAN's do, so it probably exaggerates differences between layers. The slab's free faces can set its gap. The melt's height is fixed by an assumed volume for each oxide, which the added thickness mostly repeats.", "note": "This is one small glass. Its step scatters from glass to glass by 0.6 to 1.2 V, depending on the layer, so only the mean of many is a prediction. A state's shares are as the DFT code divides it among the atoms, and another division would give other shares.", "zero_of_the_shifts": "The blank only adds HfO₂ to HfO₂, which should shift nothing, yet its vacuum step lies 0.26 ± 0.05 V from that of the stack with no layer, for an unknown cause. So the zero of these shifts is unsure by about that much, and those from the blank were mostly more negative than the measured ones.", "threshold_shift_of_all_cells_V": {"mean": -0.332, "standard_error": 0.072, "cells": 120, "mean_from_the_stack_with_no_layer": -0.061}, "r2SCAN": {"vacuum_step_hafnia_less_silica_eV": -1.26, "slab_gap_eV": 3.946, "highest_filled_state_shares": {"O": 0.93, "Si": 0.0, "Hf": 0.03, "Sn": 0.0, "Lu": 0.04}, "lowest_empty_state_shares": {"O": 0.6, "Si": 0.01, "Hf": 0.12, "Sn": 0.2, "Lu": 0.07}, "threshold_shift_V": -0.007, "largest_force_left_eV_per_angstrom": 0.092, "dopants": {"Lu": {"effective_coordination_number": 4.89, "oxygen_bond_angstrom": 2.216, "share_of_its_oxygens_on_Si": 0.55, "share_of_its_oxygens_on_Hf": 0.32}, "Sn": {"effective_coordination_number": 5.91, "oxygen_bond_angstrom": 2.078, "share_of_its_oxygens_on_Si": 0.0, "share_of_its_oxygens_on_Hf": 0.7}}, "Si_O_Si_bridges": 43, "oxygens_on_one_Si": 11, "O_O_bonds": 0}, "structure_from_the_learned_potentials": {"cell_angstrom": [10.5, 10.5, 29.0], "elements": "O O Si O O O O O O Si Si O Si Si Si O O O Si O O O Si O O O Si Si O O Si O O O Si O Si O O Si O O O O O Si O Si O Si Si O O Si Si Si O O O O O Si O O O O Si Si O O O O Hf O O Hf Hf O O Hf O O O Hf O O O O O O O O O Hf O O O Hf Hf O O Hf O Hf O O Hf O Hf O Hf O O O Hf O Hf Hf O O O O O Hf Hf O Hf Hf Hf Hf O O O O O O Hf O O O O Hf O O O O Sn O Lu Lu O O O O Lu O O Lu Sn O O Lu O Lu O", "tags": "011110111000001011111011111000010110111000100010011000110110111011010101211221211111222112112222112221111222212121111222221121121111112211222222111111111111111111111", "positions_angstrom": [[4.499, 5.243, 7.992], [1.714, 2.593, 9.836], [9.539, 5.648, 14.793], [6.228, 6.691, 9.856], [7.488, 1.185, 13.627], [5.368, 9.921, 7.822], [4.888, 2.699, 15.376], [7.014, 9.137, 13.186], [5.542, 6.601, 12.702], [0.792, 3.009, 8.643], [7.914, 2.068, 6.368], [8.447, 5.785, 8.502], [2.76, 0.124, 5.628], [0.438, 2.083, 5.858], [8.384, 4.47, 9.538], [2.792, 8.955, 5.215], [0.174, 5.83, 11.648], [5.305, 10.272, 14.773], [0.244, 7.478, 11.716], [8.411, 5.067, 11.077], [4.476, 4.284, 13.306], [0.823, 3.657, 5.473], [2.432, 9.322, 10.821], [6.098, 1.0, 9.812], [6.564, 2.683, 11.682], [5.34, 0.465, 12.258], [2.374, 1.877, 11.136], [3.788, 9.513, 8.016], [1.086, 4.467, 7.924], [6.609, 2.054, 5.363], [2.963, 7.455, 6.046], [4.582, 4.918, 10.701], [4.731, 3.863, 5.738], [3.885, 2.523, 17.952], [5.514, 5.307, 9.401], [4.02, 1.155, 5.21], [9.53, 4.85, 12.397], [1.067, 7.872, 13.1], [1.987, 5.076, 16.502], [8.201, 5.135, 7.045], [9.337, 1.757, 5.615], [6.716, 5.608, 6.476], [9.091, 3.163, 12.606], [8.079, 3.522, 7.072], [2.84, 0.066, 7.247], [6.01, 0.874, 8.238], [6.747, 4.146, 9.313], [5.057, 2.26, 5.896], [9.622, 5.495, 6.274], [7.541, 2.687, 12.975], [5.46, 1.619, 11.145], [3.342, 8.028, 7.523], [1.396, 0.926, 5.168], [5.08, 5.308, 6.463], [5.416, 3.981, 14.603], [4.421, 5.48, 12.216], [7.493, 1.018, 7.559], [1.898, 0.314, 11.121], [0.013, 4.565, 13.977], [1.676, 6.366, 6.062], [1.861, 2.507, 12.495], [2.677, 7.609, 13.056], [9.676, 3.431, 9.329], [4.261, 6.503, 5.665], [3.451, 9.479, 9.593], [2.966, 6.195, 12.329], [0.707, 5.04, 6.412], [6.289, 0.068, 13.5], [0.707, 1.94, 7.44], [3.962, 2.106, 10.881], [5.08, 1.998, 7.509], [3.292, 8.789, 12.114], [9.04, 4.687, 22.293], [5.491, 10.218, 20.156], [7.226, 10.062, 18.24], [3.789, 2.1, 23.399], [7.289, 2.101, 23.401], [5.459, 2.252, 20.02], [5.538, 6.05, 23.774], [7.042, 6.302, 16.457], [2.216, 10.235, 20.137], [9.135, 7.484, 19.921], [2.125, 4.954, 20.027], [8.995, 8.957, 18.425], [0.285, 8.824, 22.017], [9.042, 3.245, 23.823], [3.788, 8.823, 22.014], [9.342, 9.446, 16.433], [10.092, 1.974, 17.612], [3.793, 6.101, 21.815], [8.99, 2.326, 19.927], [0.461, 7.512, 18.008], [7.283, 8.822, 22.016], [9.033, 9.936, 22.3], [7.287, 6.103, 21.815], [9.034, 0.801, 23.773], [1.942, 7.453, 20.109], [0.285, 6.215, 19.677], [5.536, 9.94, 22.303], [7.293, 3.573, 22.007], [2.038, 3.243, 23.816], [0.173, 1.234, 19.72], [5.624, 4.946, 20.208], [5.531, 3.663, 18.597], [3.999, 5.053, 18.261], [0.289, 6.104, 21.814], [5.541, 4.689, 22.292], [5.538, 0.804, 23.78], [0.286, 7.346, 23.403], [8.947, 10.251, 20.131], [3.787, 7.347, 23.403], [1.825, 1.744, 15.792], [9.033, 8.491, 23.828], [5.581, 7.463, 19.767], [8.935, 3.583, 18.327], [3.55, 7.824, 18.197], [7.365, 6.325, 19.762], [0.287, 2.1, 23.397], [2.037, 6.048, 23.77], [3.791, 3.572, 22.005], [2.037, 0.801, 23.77], [0.285, 0.852, 21.814], [8.742, 5.06, 16.07], [7.198, 1.015, 19.685], [7.284, 7.347, 23.404], [8.932, 4.937, 20.101], [2.238, 3.973, 18.1], [2.037, 9.935, 22.298], [5.503, 8.862, 18.291], [3.753, 6.412, 19.739], [5.577, 5.299, 15.542], [1.892, 2.21, 19.432], [1.904, 9.463, 16.582], [8.619, 5.833, 13.382], [3.795, 0.852, 21.816], [2.037, 8.49, 23.826], [3.781, 1.107, 19.632], [7.154, 2.44, 18.128], [7.284, 0.853, 21.817], [0.289, 3.573, 22.003], [5.534, 8.494, 23.832], [2.041, 4.687, 22.292], [9.037, 6.05, 23.772], [5.54, 3.247, 23.818], [5.541, 7.835, 16.572], [7.549, 7.52, 18.043], [0.36, 0.363, 16.394], [9.273, 8.107, 11.936], [7.322, 7.072, 11.614], [9.146, 8.854, 14.333], [6.94, 3.716, 14.041], [7.177, 4.973, 18.152], [7.605, 7.486, 15.016], [1.189, 8.248, 10.598], [0.649, 2.433, 14.08], [3.256, 7.636, 14.553], [10.3, 7.029, 15.14], [3.865, 1.076, 16.108], [1.929, 8.909, 18.626], [0.216, 4.587, 18.38], [4.165, 10.444, 17.975], [1.717, 7.083, 16.122], [0.287, 10.162, 18.456], [5.459, 8.031, 14.502], [10.261, 0.477, 14.451]]}, "structure_after_r2SCAN": {"cell_angstrom": [10.5, 10.5, 29.0], "elements": "O O Si O O O O O O Si Si O Si Si Si O O O Si O O O Si O O O Si Si O O Si O O O Si O Si O O Si O O O O O Si O Si O Si Si O O Si Si Si O O O O O Si O O O O Si Si O O O O Hf O O Hf Hf O O Hf O O O Hf O O O O O O O O O Hf O O O Hf Hf O O Hf O Hf O O Hf O Hf O Hf O O O Hf O Hf Hf O O O O O Hf Hf O Hf Hf Hf Hf O O O O O O Hf O O O O Hf O O O O Sn O Lu Lu O O O O Lu O O Lu Sn O O Lu O Lu O", "tags": "011110111000001011111011111000010110111000100010011000110110111011010101211221211111222112112222112221111222212121111222221121121111112211222222111111111111111111111", "positions_angstrom": [[4.499, 5.243, 7.992], [1.687, 2.558, 9.842], [9.511, 5.536, 14.779], [6.208, 6.654, 9.85], [7.48, 1.085, 13.566], [5.368, 9.921, 7.822], [4.857, 2.61, 15.369], [7.014, 9.026, 13.146], [5.541, 6.514, 12.691], [0.792, 3.009, 8.643], [7.914, 2.068, 6.368], [8.447, 5.785, 8.502], [2.76, 0.124, 5.628], [0.438, 2.083, 5.858], [8.376, 4.456, 9.521], [2.792, 8.955, 5.215], [0.173, 5.718, 11.644], [5.321, 10.169, 14.743], [0.256, 7.364, 11.695], [8.387, 5.035, 11.065], [4.488, 4.184, 13.276], [0.823, 3.657, 5.473], [2.412, 9.247, 10.799], [6.097, 0.977, 9.811], [6.487, 2.641, 11.7], [5.33, 0.366, 12.231], [2.326, 1.785, 11.118], [3.788, 9.513, 8.016], [1.086, 4.467, 7.924], [6.609, 2.054, 5.363], [2.963, 7.455, 6.046], [4.585, 4.848, 10.685], [4.731, 3.863, 5.738], [3.842, 2.387, 17.929], [5.509, 5.27, 9.392], [4.02, 1.155, 5.21], [9.497, 4.763, 12.375], [1.069, 7.762, 13.083], [1.948, 4.95, 16.505], [8.201, 5.135, 7.045], [9.337, 1.757, 5.615], [6.716, 5.608, 6.476], [9.041, 3.087, 12.546], [8.079, 3.522, 7.072], [2.84, 0.066, 7.247], [6.01, 0.874, 8.238], [6.746, 4.12, 9.291], [5.057, 2.26, 5.896], [9.622, 5.495, 6.274], [7.508, 2.603, 12.954], [5.42, 1.551, 11.146], [3.342, 8.028, 7.523], [1.396, 0.926, 5.168], [5.08, 5.308, 6.463], [5.404, 3.883, 14.592], [4.428, 5.394, 12.203], [7.493, 1.018, 7.559], [1.829, 0.229, 11.074], [-0.035, 4.446, 13.958], [1.676, 6.366, 6.062], [1.82, 2.382, 12.497], [2.681, 7.532, 13.037], [9.678, 3.43, 9.316], [4.261, 6.503, 5.665], [3.452, 9.45, 9.593], [2.975, 6.115, 12.321], [0.707, 5.04, 6.412], [6.29, -0.039, 13.458], [0.707, 1.94, 7.44], [3.914, 1.999, 10.875], [5.08, 1.998, 7.509], [3.267, 8.731, 12.103], [9.006, 4.551, 22.284], [5.456, 10.077, 20.149], [7.198, 9.933, 18.239], [3.755, 1.964, 23.39], [7.255, 1.965, 23.392], [5.415, 2.114, 20.005], [5.504, 5.914, 23.764], [7.017, 6.181, 16.458], [2.189, 10.093, 20.122], [9.11, 7.345, 19.907], [2.091, 4.818, 20.022], [8.95, 8.824, 18.425], [0.251, 8.688, 22.008], [9.007, 3.109, 23.814], [3.754, 8.687, 22.005], [9.324, 9.301, 16.433], [10.054, 1.821, 17.587], [3.758, 5.965, 21.806], [8.968, 2.188, 19.918], [0.452, 7.342, 17.989], [7.249, 8.686, 22.006], [8.999, 9.8, 22.291], [7.252, 5.967, 21.806], [9.0, 0.665, 23.764], [1.899, 7.314, 20.107], [0.248, 6.067, 19.666], [5.502, 9.804, 22.294], [7.259, 3.437, 21.998], [2.004, 3.107, 23.807], [0.139, 1.093, 19.718], [5.599, 4.802, 20.197], [5.494, 3.526, 18.584], [3.964, 4.919, 18.267], [0.255, 5.968, 21.804], [5.507, 4.553, 22.283], [5.503, 0.668, 23.77], [0.251, 7.21, 23.394], [8.916, 10.116, 20.126], [3.753, 7.211, 23.394], [1.792, 1.599, 15.779], [8.999, 8.355, 23.818], [5.552, 7.319, 19.764], [8.902, 3.436, 18.318], [3.525, 7.71, 18.221], [7.329, 6.179, 19.754], [0.253, 1.964, 23.388], [2.002, 5.912, 23.76], [3.757, 3.436, 21.996], [2.003, 0.665, 23.761], [0.251, 0.716, 21.805], [8.721, 4.96, 16.062], [7.163, 0.884, 19.677], [7.249, 7.211, 23.395], [8.894, 4.796, 20.092], [2.208, 3.837, 18.092], [2.002, 9.799, 22.289], [5.472, 8.726, 18.296], [3.72, 6.279, 19.741], [5.547, 5.211, 15.518], [1.858, 2.066, 19.426], [1.875, 9.333, 16.587], [8.596, 5.744, 13.376], [3.76, 0.716, 21.807], [2.002, 8.354, 23.817], [3.746, 0.968, 19.615], [7.119, 2.297, 18.133], [7.25, 0.717, 21.808], [0.255, 3.437, 21.994], [5.5, 8.358, 23.823], [2.006, 4.551, 22.283], [9.003, 5.914, 23.762], [5.505, 3.111, 23.809], [5.513, 7.721, 16.571], [7.51, 7.388, 18.047], [0.326, 0.218, 16.392], [9.294, 8.002, 11.924], [7.307, 7.05, 11.602], [9.147, 8.728, 14.307], [6.942, 3.597, 14.073], [7.14, 4.833, 18.132], [7.604, 7.381, 15.031], [1.199, 8.141, 10.575], [0.594, 2.296, 14.078], [3.259, 7.56, 14.534], [10.303, 6.902, 15.118], [3.843, 0.967, 16.091], [1.879, 8.759, 18.623], [0.184, 4.42, 18.391], [4.168, 10.327, 17.952], [1.721, 6.962, 16.102], [0.25, 10.014, 18.46], [5.465, 7.926, 14.502], [10.233, 0.32, 14.444]]}, "run_times": ["melt and quench of 2 cells with the learned potential PET-MAD, 64 runs (165 atoms): 3,863 to 7,156 s each on 4 vCPUs (AMD EPYC).", "r²SCAN relaxation, 128 runs (165 atoms): 141 to 1,082 s each on 16 vCPUs (AMD EPYC, Intel Xeon).", "HSE06 single point, 4 runs (165 atoms): 471 to 678 s each on 16 vCPUs (AMD EPYC)."]}